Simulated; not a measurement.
{"formula": "ZrSe3", "space_group": "P2_1/m", "property": "relaxed structure and ground state", "method": {"name": "r²SCAN", "program": "dft", "in_general": "The crystal is relaxed with density functional theory in a plane-wave PAW code, using r²SCAN, a meta-GGA functional, with spin. DFT starts from a learned potential's guess (PET-MAD or PET-OMat) where that lies near the starting structure, and from the starting structure too where the guess goes far. A few collinear magnetic orders are tried wherever a moment survives, and the relaxation keeps the starting symmetry unless such an order lowers it. All this is at 0 K, for perfectly ordered crystals, without zero-point energy, spin–orbit coupling, a Hubbard U or long-range dispersion forces."}, "structure": {"cell": {"a": 5.485, "b": 3.78, "c": 9.747, "beta": 97.59}, "sites": [["Zr", "2e", 0.2144, 0.25, 0.3475], ["Se", "2e", 0.0403, 0.25, 0.8204], ["Se", "2e", 0.6134, 0.25, 0.8226], ["Se", "2e", 0.7374, 0.25, 0.4474]], "relaxed_in": "r²SCAN", "starting_structure": "a measured one from the Crystallography Open Database", "before_relaxation": {"space_group": "P2_1/m", "cell": {"a": 5.41, "b": 3.77, "c": 9.45, "beta": 97.5}, "sites": [["Zr", "2e", 0.215, 0.25, 0.343], ["Se", "2e", 0.045, 0.25, 0.825], ["Se", "2e", 0.612, 0.25, 0.831], ["Se", "2e", 0.736, 0.25, 0.447]]}}, "values": {"volume_Å3_per_atom": 25.03, "density_g_per_cm3": 5.44, "formation_energy_eV_per_atom": -1.234, "cohesive_energy_eV_per_atom": 4.55, "band_gap_eV": 0.82, "least_direct_gap_eV": 1.04, "magnetic_order": "none"}, "measured": ["Measured at an unlisted temperature: a = 5.410 Å, b = 3.770 Å, c = 9.450 Å and β = 97.50° (Naturwissenschaften 45, 416, 1958; COD 1538873). The relaxed volume is 4.8% larger. In the measured cell, the relaxed fractional coordinates put every atom within 0.09 Å of its measured place."], "notes_on_the_results": {"notes": ["Relaxed ZrSe₃: space group P2_1/m, 8 atoms in the primitive cell, 25.03 Å³ per atom, 5.44 g/cm³", "Neighbours: Zr has 8 Se (2 at 2.74, 4 at 2.76 and 2 at 2.91 Å). Se1 has 1 Se at 2.34 Å and 2 Zr at 2.76 Å. Se2 has 1 Se at 2.34 Å and 2 Zr at 2.76 Å. Se3 has 4 Zr (2 at 2.74 and 2 at 2.91 Å). The shortest Zr–Zr distance is 3.78 Å.", "The strongest bonds, judged by their lengths, form layers, and the shortest contact between those is Se–Se at 4.05 Å.", "Formation energy: −1.234 eV per atom, from ω-Zr (space group P6/mmm, lower in r²SCAN than its usual form) and trigonal Se (space group P3_121).", "Magnetism: no moments survive from a start with parallel spins.", "Band gap (r²SCAN): 0.82 eV, indirect, from a point near k = (0.14, 0, 0) to the zone-boundary point k = (0.5, 0, 0). The least direct gap is 1.04 eV, at the zone-boundary point k = (0, 0, 0.5). Here k is in the reciprocal axes of the conventional cell."]}, "run_times": {"this_calculation": ["r²SCAN single point, 2 runs (8 atoms): 8 s (48 k-points, spin-polarised) and 31 s (256 k-points) on 4 vCPUs.", "r²SCAN relaxation, 2 runs (8 atoms): 7 s (96 k-points, 7 steps) and 10 s (210 k-points, 4 steps) on 16 vCPUs.", "r²SCAN single point with band energies (8 atoms, 120 k-points, bands at 206 k-points): 8 s on 16 vCPUs (AMD EPYC).", "r²SCAN single point with band energies, 2 runs (8 atoms, 120 k-points): 20 s (bands at 10 k-points) and 25 s (bands at 68 k-points) on 4 vCPUs (Intel Xeon).", "Together these used 12 vCPU-minutes."]}}